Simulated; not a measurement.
{"formula": "Ni3Rh7", "space_group": "P-1", "property": "magnetic ground state among collinear orders", "method": {"name": "r²SCAN", "program": "dft", "known_error": "On metals of V to Ni other than oxides and halides in our tests, it told rightly whether a magnet has a net moment or is an antiferromagnet in 82 of 96, made strong magnets' net moments 14% too large on average, and gave moments to 13 of 22 that have no magnetic order. Its competing phases and elements may have used any of our builds. Put on one zero, their energies agreed within 0.13 meV per atom in nine of ten, but about one magnetic run in fifty ended in another state."}, "notes": ["The moments are spins alone, and a site's is that within a sphere whose radius is about 0.4 of its atom's shortest bond.", "A label such as Ni1 counts that element's sites, in the structure's order.", "Plain r²SCAN's moments in the antiferromagnetic metals that we tested were about right where the measured ones are large, but 1 to 2 μB too high where those are about 2 μB or less. Plain r²SCAN also gives moments, small or large, to many metals that have no magnetic order."], "caution": "Some of these results are doubtful; see the notes after them.", "values": {"magnetic_order": "antiferromagnetic", "kind_of_order_is_decided_in_this_method": false, "net_moment_μB_per_formula_unit": 0.0, "site_moments_μB": {"Ni1": [0.88, -0.88], "Ni2": [0.95, -0.95], "Ni3": [0.92, -0.92], "Rh1": [0.29, -0.29], "Rh2": [0.12, -0.12], "Rh3": [0.63, -0.63], "Rh4": [0.1, -0.1], "Rh5": [0.7, -0.7], "Rh6": [0.33, -0.33], "Rh7": [0.53, -0.53]}, "list_of_orders": [{"order": "the ground state's order (spins opposed in none of the Rh3–Rh3 pairs at 2.58 Å, none of the Rh5–Rh5 pairs at 2.59 Å, none of the Ni1–Ni2 pairs at 2.62 Å, none of the Ni1–Rh1 pairs at 2.64 Å and all of the Rh1–Rh1 pairs at 2.69 Å)", "energy_meV_per_magnetic_atom": -3.1}, {"order": "parallel spins", "energy_meV_per_magnetic_atom": 0}, {"order": "spins opposed in all of the Rh3–Rh3 pairs at 2.58 Å, none of the Rh5–Rh5 pairs at 2.59 Å, none of the Ni1–Ni2 pairs at 2.62 Å, all of the Ni1–Rh1 pairs at 2.64 Å and all of the Rh1–Rh1 pairs at 2.69 Å", "energy_meV_per_magnetic_atom": 7.5}]}, "structure": {"cell": {"a": 4.558, "b": 7.008, "c": 8.739, "alpha": 106.85, "beta": 100.22, "gamma": 96.13}, "sites": [["Ni", "2i", 0.0235, 0.0968, 0.2725], ["Ni", "2i", 0.0748, 0.3023, 0.8273], ["Ni", "2i", 0.173, 0.699, 0.9255], ["Rh", "2i", 0.1203, 0.4957, 0.3701], ["Rh", "2i", 0.2212, 0.8999, 0.4727], ["Rh", "2i", 0.2688, 0.0977, 0.0213], ["Rh", "2i", 0.3237, 0.2998, 0.5755], ["Rh", "2i", 0.3706, 0.4976, 0.1205], ["Rh", "2i", 0.426, 0.7045, 0.6797], ["Rh", "2i", 0.4718, 0.8968, 0.2219]], "relaxed_in": "r²SCAN", "starting_structure": "a calculated one from the Alexandria database"}, "ground_state": {"method": "r²SCAN", "program": "dft", "energy_above_hull_meV_per_atom": 37}, "notes_on_the_results": {"notes": ["By their coarse meshes of k-points, the list's energies can be several meV off.", "The magnetic order is undecided, since the lowest states are too close to rank with confidence. One of them has a net moment of 5.5 μB per formula unit, and the values are for another. Spins are parallel out to 4.57 Å, and opposed in all of the Ni1–Ni1 pairs at 4.59 Å and in all of the Ni1–Rh7 pairs at 4.59 Å. That leaves out the Rh atoms with smaller moments.", "This is the lowest state found from 50 collinear starts. The list's distances and energies, per magnetic atom, are from rougher runs with fewer k-points, on the structure relaxed from parallel spins. With the two compared states relaxed and with the full k-points, this state lies 4.0 meV per magnetic atom below parallel spins. The list leaves out further states, from +14.0 up. The atoms that count as magnetic here are all of the Ni and 3/7 of the Rh.", "The ground state leaves out spin–orbit coupling, which is strong on Rh, and can change or remove the moments, and with them the order and any gap."]}}